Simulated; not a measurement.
{"material": "amorphous SiO₂/largely crystalline HfO₂ with an oxide layer of 50% Al and 50% Lu", "family": "dipole layers between amorphous silica and largely crystalline hafnia", "design": {"dopant": "Al", "codopant": "Lu", "share": 50}, "added_cations_1e14_per_cm2": {"Al": 3.63, "Lu": 3.63}, "method": "Learned potentials made this structure. NEP89 quenched the two films, and PET-MAD relaxed them, and then, with every mass set to 25 u, melted the middle of the stack at 5000 K, held it at 3200 K for 4.5 ps, cooled it to 1400 K in 9 ps and then to 100 K, and relaxed it. r²SCAN at 500 eV (PAW, Γ point, dipole correction) then relaxed it for up to 12 steps, towards 0.12 eV/Å. Atoms tagged 0 stayed where the potentials put them, and those tagged 2 moved as one body. The undoped stacks' and crystalline oxides' values were calculated beforehand in the DFT code, with the same PAW files. A threshold shift is the vacuum step of a blank, which is the same stack with a layer of HfO₂, less this stack's.", "check_against_measurements": "This method missed its check: for six elements, differences between mean shifts were 0.32 V off, where 0.25 was allowed and predicting no change gives 0.44. That supports a large change's direction, and not its size. The other quantities are unchecked. Measured with Al alone, in other stacks: +40 mV for each 10¹⁴/cm² (Suarez-Segovia et al., IEEE Electron Device Letters), and +0.12 V for 0.56 nm of its oxide (Zheng et al., IEEE Transactions on Electron Devices, 2022). No measured shift was compared for Lu.", "limits": "There is no silicon channel, gate metal or fixed charge, and the layer was put at the interface by hand. The potentials have no explicit long-range electrostatics. PET-MAD's energies favour large dipoles more than r²SCAN's do, so it probably exaggerates differences between layers. The slab's free faces can set its gap. The melt's height is fixed by an assumed volume for each oxide, which the added thickness mostly repeats.", "note": "This is one small glass. Its step scatters from glass to glass by 0.6 to 1.2 V, depending on the layer, so only the mean of many is a prediction. A state's shares are as the DFT code divides it among the atoms, and another division would give other shares.", "zero_of_the_shifts": "The blank only adds HfO₂ to HfO₂, which should shift nothing, yet its vacuum step lies 0.26 ± 0.05 V from that of the stack with no layer, for an unknown cause. So the zero of these shifts is unsure by about that much, and those from the blank were mostly more negative than the measured ones. This layer's mean shift is negative from the blank and positive from the stack with no layer, so the calculation doesn't show which way it moves a threshold.", "threshold_shift_of_all_cells_V": {"mean": -0.135, "standard_error": 0.084, "cells": 128, "mean_from_the_stack_with_no_layer": 0.13}, "r2SCAN": {"vacuum_step_hafnia_less_silica_eV": -2.244, "slab_gap_eV": 3.547, "highest_filled_state_shares": {"O": 0.88, "Si": 0.03, "Hf": 0.0, "Lu": 0.09, "Al": 0.0}, "lowest_empty_state_shares": {"O": 0.45, "Si": 0.0, "Hf": 0.54, "Lu": 0.0, "Al": 0.0}, "threshold_shift_V": 0.875, "largest_force_left_eV_per_angstrom": 0.118, "dopants": {"Al": {"effective_coordination_number": 4.38, "oxygen_bond_angstrom": 1.808, "share_of_its_oxygens_on_Si": 0.39, "share_of_its_oxygens_on_Hf": 0.61}, "Lu": {"effective_coordination_number": 4.89, "oxygen_bond_angstrom": 2.201, "share_of_its_oxygens_on_Si": 0.52, "share_of_its_oxygens_on_Hf": 0.57}}, "Si_O_Si_bridges": 39, "oxygens_on_one_Si": 18, "O_O_bonds": 0}, "structure_from_the_learned_potentials": {"cell_angstrom": [10.5, 10.5, 29.0], "elements": "O O Si O O O O Si Si O O Si O O O Si O O Si Si Si O O Si O O O Si O O Si Si O O O O O Si Si O O O Si Si O O Si O O Si O O O O O O O O O Si O Si Si O O O O Si Si O O Si Hf O O O Hf Hf O O O Hf O Hf O Hf Hf O O Hf Hf O O O O Hf O O O O Hf Hf O Hf Hf O O O O O O O O O Hf Hf Hf Hf O O O O O Hf O O Hf O O O O Hf O O O Hf Hf O O O Hf O O O O O Lu O Al O O Al O O O Lu Lu O O O Al O Lu Al", "tags": "10001011101011000110110111110011001110110101000100010101111001010000100011221212111121222222212221121212211211221112122212211111111212221122122111111111111111111111", "positions_angstrom": [[9.075, 3.317, 9.18], [0.514, 7.755, 8.12], [7.578, 5.099, 6.158], [5.448, 2.96, 7.512], [8.933, 1.833, 11.269], [6.96, 9.418, 5.941], [1.53, 7.415, 11.692], [6.464, 4.88, 12.742], [3.388, 0.085, 9.511], [1.35, 4.02, 5.574], [9.836, 3.561, 13.138], [0.034, 3.964, 6.558], [0.83, 2.094, 10.163], [2.777, 0.854, 14.541], [3.249, 5.728, 5.804], [6.077, 6.374, 8.412], [7.47, 6.648, 5.584], [9.89, 6.179, 9.847], [9.711, 2.014, 9.83], [3.808, 7.034, 6.568], [3.872, 3.923, 11.367], [7.7, 4.199, 11.793], [5.039, 7.69, 5.74], [5.118, 4.668, 17.015], [2.989, 5.232, 11.621], [4.686, 9.674, 9.476], [5.161, 3.975, 12.356], [5.648, 7.783, 11.659], [6.71, 7.757, 7.845], [0.316, 5.029, 7.75], [6.16, 10.192, 9.846], [1.79, 1.582, 11.383], [4.504, 6.445, 7.942], [2.979, 3.756, 7.645], [0.065, 6.445, 13.795], [2.732, 0.309, 10.963], [0.877, 9.034, 13.67], [4.164, 3.02, 8.469], [1.218, 7.537, 13.275], [7.508, 2.114, 13.458], [4.05, 3.232, 5.321], [2.088, 6.283, 9.442], [5.555, 2.891, 5.906], [8.571, 2.87, 12.452], [9.461, 0.794, 8.752], [3.743, 1.508, 8.878], [9.966, 0.881, 7.223], [6.109, 0.763, 11.064], [0.534, 10.145, 6.91], [2.902, 4.169, 6.054], [2.411, 9.718, 8.65], [6.354, 6.095, 9.931], [6.595, 4.036, 5.394], [6.287, 6.458, 12.412], [0.008, 2.388, 6.946], [6.543, 3.944, 16.724], [6.582, 8.748, 10.694], [4.14, 7.483, 11.083], [10.387, 0.766, 15.077], [0.559, 6.25, 8.761], [9.084, 4.483, 5.993], [6.097, 8.6, 14.68], [1.488, 8.949, 7.564], [4.426, 3.815, 9.848], [8.576, 0.774, 6.413], [6.12, 1.372, 5.731], [6.996, 5.216, 7.694], [7.029, 0.372, 6.667], [2.718, 6.656, 10.899], [2.605, 8.134, 6.678], [6.599, 0.377, 8.292], [6.583, 7.89, 6.221], [8.708, 0.069, 15.725], [5.16, 2.278, 14.834], [6.516, 5.553, 23.67], [1.597, 0.305, 21.864], [3.813, 3.911, 19.4], [2.708, 9.052, 22.146], [4.546, 5.727, 15.971], [9.374, 3.803, 21.666], [3.906, 3.572, 17.241], [3.122, 7.122, 15.838], [8.408, 9.07, 19.972], [0.037, 3.679, 19.723], [4.074, 2.055, 23.635], [0.676, 8.886, 17.131], [0.121, 0.301, 23.252], [4.127, 0.305, 21.67], [9.322, 2.054, 23.626], [2.711, 2.054, 22.155], [7.958, 5.552, 22.143], [9.321, 5.557, 23.622], [6.517, 9.048, 23.671], [8.556, 6.707, 17.577], [1.265, 2.053, 23.679], [5.372, 0.299, 23.256], [4.124, 3.802, 21.671], [2.357, 9.057, 16.092], [5.283, 9.601, 19.02], [6.843, 3.8, 21.864], [1.684, 6.308, 18.735], [5.371, 7.3, 23.249], [2.577, 6.993, 14.005], [5.372, 3.801, 23.256], [7.96, 2.052, 22.148], [5.575, 2.652, 19.523], [3.026, 5.617, 20.103], [1.594, 3.803, 21.865], [7.918, 5.518, 20.046], [2.999, 1.991, 19.99], [9.371, 7.301, 21.659], [6.844, 0.301, 21.861], [9.376, 3.56, 18.191], [4.877, 8.584, 15.81], [3.04, 2.483, 15.543], [0.119, 3.802, 23.254], [8.876, 6.687, 15.664], [2.708, 5.554, 22.149], [1.263, 5.555, 23.673], [9.375, 0.306, 21.664], [9.61, 8.584, 15.799], [4.122, 7.3, 21.665], [6.516, 2.049, 23.675], [4.836, 0.859, 19.723], [8.126, 1.922, 19.967], [0.455, 1.606, 19.506], [3.878, 9.392, 17.591], [5.323, 5.102, 18.586], [9.541, 10.404, 17.607], [1.92, 9.976, 18.459], [8.132, 1.97, 16.012], [0.119, 7.302, 23.246], [0.358, 7.938, 18.868], [1.59, 7.303, 21.854], [4.074, 9.05, 23.621], [7.958, 9.051, 22.141], [9.032, 7.12, 19.476], [1.625, 1.975, 16.959], [6.842, 7.302, 21.854], [1.266, 9.049, 23.671], [9.291, 0.408, 19.561], [9.323, 9.053, 23.616], [4.072, 5.555, 23.626], [0.06, 5.702, 19.838], [7.171, 7.436, 14.952], [1.264, 6.717, 16.723], [7.269, 3.854, 18.866], [0.885, 1.16, 12.591], [1.221, 0.212, 13.977], [1.552, 3.711, 14.884], [2.944, 2.681, 11.797], [2.028, 1.25, 18.527], [5.506, 8.755, 13.11], [1.722, 4.134, 18.689], [6.929, 4.582, 14.237], [8.237, 5.038, 9.832], [5.776, 0.863, 13.162], [3.288, 7.521, 18.066], [6.888, 10.068, 14.757], [9.642, 4.79, 15.553], [0.229, 4.684, 14.127], [3.86, 0.924, 17.935], [10.226, 2.851, 16.294], [6.812, 3.016, 15.137]]}, "structure_after_r2SCAN": {"cell_angstrom": [10.5, 10.5, 29.0], "elements": "O O Si O O O O Si Si O O Si O O O Si O O Si Si Si O O Si O O O Si O O Si Si O O O O O Si Si O O O Si Si O O Si O O Si O O O O O O O O O Si O Si Si O O O O Si Si O O Si Hf O O O Hf Hf O O O Hf O Hf O Hf Hf O O Hf Hf O O O O Hf O O O O Hf Hf O Hf Hf O O O O O O O O O Hf Hf Hf Hf O O O O O Hf O O Hf O O O O Hf O O O Hf Hf O O O Hf O O O O O Lu O Al O O Al O O O Lu Lu O O O Al O Lu Al", "tags": "10001011101011000110110111110011001110110101000100010101111001010000100011221212111121222222212221121212211211221112122212211111111212221122122111111111111111111111", "positions_angstrom": [[9.162, 3.331, 9.204], [0.514, 7.755, 8.12], [7.578, 5.099, 6.158], [5.448, 2.96, 7.512], [8.978, 1.752, 11.222], [6.96, 9.418, 5.941], [1.603, 7.457, 11.525], [6.52, 4.83, 12.684], [3.416, 0.069, 9.494], [1.35, 4.02, 5.574], [9.852, 3.508, 13.048], [0.034, 3.964, 6.558], [0.893, 2.066, 10.11], [2.9, 0.792, 14.378], [3.249, 5.728, 5.804], [6.077, 6.374, 8.412], [7.47, 6.648, 5.584], [9.926, 6.175, 9.883], [9.771, 1.997, 9.813], [3.808, 7.034, 6.568], [3.886, 3.928, 11.342], [7.699, 4.108, 11.701], [5.039, 7.69, 5.74], [5.228, 4.624, 16.823], [2.953, 5.209, 11.556], [4.706, 9.65, 9.446], [5.156, 4.013, 12.347], [5.768, 7.65, 11.454], [6.71, 7.757, 7.845], [0.316, 5.029, 7.75], [6.189, 10.164, 9.801], [1.842, 1.563, 11.34], [4.504, 6.445, 7.942], [2.979, 3.756, 7.645], [0.132, 6.402, 13.599], [2.792, 0.282, 10.965], [0.943, 8.998, 13.526], [4.164, 3.02, 8.469], [1.28, 7.511, 13.104], [7.523, 2.042, 13.366], [4.05, 3.232, 5.321], [2.118, 6.238, 9.346], [5.555, 2.891, 5.906], [8.586, 2.803, 12.372], [9.461, 0.794, 8.752], [3.743, 1.508, 8.878], [9.966, 0.881, 7.223], [6.127, 0.736, 11.012], [0.534, 10.145, 6.91], [2.902, 4.169, 6.054], [2.411, 9.718, 8.65], [6.365, 6.177, 9.948], [6.595, 4.036, 5.394], [6.411, 6.405, 12.351], [0.008, 2.388, 6.946], [6.638, 3.855, 16.574], [6.673, 8.724, 10.566], [4.218, 7.392, 10.956], [10.496, 0.676, 14.979], [0.559, 6.25, 8.761], [9.084, 4.483, 5.993], [6.189, 8.513, 14.489], [1.488, 8.949, 7.564], [4.469, 3.829, 9.832], [8.576, 0.774, 6.413], [6.12, 1.372, 5.731], [6.996, 5.216, 7.694], [7.029, 0.372, 6.667], [2.773, 6.626, 10.784], [2.605, 8.134, 6.678], [6.599, 0.377, 8.292], [6.583, 7.89, 6.221], [8.795, -0.02, 15.567], [5.228, 2.231, 14.738], [6.671, 5.503, 23.468], [1.752, 0.255, 21.662], [3.929, 3.879, 19.197], [2.863, 9.002, 21.944], [4.662, 5.674, 15.769], [9.529, 3.753, 21.463], [4.001, 3.548, 17.059], [3.226, 7.065, 15.627], [8.541, 9.023, 19.793], [0.164, 3.645, 19.516], [4.229, 2.005, 23.432], [0.778, 8.837, 16.932], [0.277, 0.251, 23.049], [4.282, 0.255, 21.468], [9.478, 2.004, 23.423], [2.866, 2.004, 21.952], [8.113, 5.502, 21.94], [9.476, 5.507, 23.419], [6.673, 8.998, 23.468], [8.681, 6.66, 17.39], [1.42, 2.003, 23.476], [5.528, 0.249, 23.053], [4.28, 3.752, 21.468], [2.448, 9.001, 15.877], [5.412, 9.58, 18.753], [6.999, 3.75, 21.661], [1.798, 6.269, 18.529], [5.526, 7.249, 23.046], [2.637, 6.942, 13.819], [5.527, 3.75, 23.054], [8.115, 2.001, 21.946], [5.702, 2.591, 19.303], [3.151, 5.581, 19.909], [1.75, 3.752, 21.662], [8.064, 5.463, 19.856], [3.121, 1.941, 19.782], [9.527, 7.251, 21.457], [6.999, 0.251, 21.658], [9.498, 3.513, 17.993], [4.955, 8.506, 15.605], [3.137, 2.442, 15.37], [0.274, 3.752, 23.051], [8.978, 6.63, 15.472], [2.863, 5.504, 21.946], [1.419, 5.505, 23.47], [9.531, 0.256, 21.461], [9.7, 8.526, 15.616], [4.277, 7.25, 21.462], [6.672, 1.999, 23.472], [4.946, 0.816, 19.486], [8.257, 1.873, 19.772], [0.584, 1.564, 19.321], [3.978, 9.352, 17.357], [5.433, 5.064, 18.394], [9.625, 10.335, 17.438], [2.03, 9.937, 18.248], [8.225, 1.887, 15.867], [0.274, 7.252, 23.043], [0.479, 7.895, 18.679], [1.746, 7.253, 21.651], [4.229, 9.0, 23.418], [8.113, 9.001, 21.938], [9.155, 7.078, 19.274], [1.711, 1.946, 16.777], [6.997, 7.252, 21.651], [1.421, 8.999, 23.468], [9.425, 0.366, 19.369], [9.478, 9.003, 23.414], [4.228, 5.505, 23.424], [0.184, 5.658, 19.643], [7.265, 7.366, 14.796], [1.372, 6.667, 16.527], [7.397, 3.803, 18.67], [0.918, 1.154, 12.536], [1.323, 0.154, 13.865], [1.659, 3.67, 14.678], [2.987, 2.665, 11.756], [2.133, 1.208, 18.323], [5.596, 8.662, 12.94], [1.848, 4.095, 18.497], [7.041, 4.516, 14.154], [8.267, 5.038, 9.79], [5.764, 0.767, 13.081], [3.382, 7.49, 17.867], [6.957, 9.987, 14.625], [9.767, 4.753, 15.398], [0.321, 4.642, 13.954], [3.952, 0.891, 17.705], [10.305, 2.783, 16.088], [6.907, 2.92, 14.999]]}, "run_times": ["melt and quench of 2 cells with the learned potential PET-MAD, 64 runs (164 atoms): 1,995 to 9,779 s each on 4 vCPUs (AMD EPYC, Intel Xeon).", "r²SCAN relaxation, 128 runs (164 atoms): 112 to 1,323 s each on 16 vCPUs (AMD EPYC, Intel Xeon).", "HSE06 single point, 4 runs (164 atoms): 465 to 847 s each on 16 vCPUs (AMD EPYC, Intel Xeon)."]}